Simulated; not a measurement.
{"formula": "Tl3(SeO4)2", "space_group": "R-3m", "property": "Bader charges", "method": {"name": "r²SCAN+rVV10, with Bader's analysis of the density", "program": "our DFT code", "known_error": "In our tests on over 100 crystals, our DFT code's and VASP's mean charges of an element differed by 0.01 e in the median, and by about 0.3 e at most, in perchlorates, where our DFT code's match a calculation with all the electrons."}, "notes": ["Sites are numbered by element in the order of the structure's list, and are given only where an element's atoms differ by 0.05 e or more.", "A Bader charge is not an oxidation state: in a salt it's usually smaller, and in an alloy it also counts how the atoms share the space.", "Our own script averages the atoms' charges, and gives any maximum of the density on a bond between two like atoms of a non-metal or metalloid to those atoms.", "Electrons between the atoms, as in an electride, count as an atom's unless the density has a maximum there.", "The values leave out spin–orbit coupling."], "structure": {"cell": {"a": 5.726, "c": 21.71}, "sites": [["Tl", "3a", 0, 0, 0], ["Tl", "6c", 0, 0, 0.1993], ["Se", "6c", 0, 0, 0.393], ["O", "6c", 0, 0, 0.3179], ["O", "18h", 0.1573, 0.8427, 0.5807]], "relaxed_in": "r²SCAN+rVV10", "starting_structure": "a calculated one from the Alexandria database"}, "values": {"mean_charges_e": {"Tl": 0.99, "Se": 2.92, "O": -1.1}, "charges_of_unlike_sites_e": {"Tl1": 1.26, "Tl2": 0.86}, "mean_basin_volumes_Å3": {"Tl": 23.8, "Se": 8.2, "O": 14.7}}, "ground_state": {"method": "r²SCAN+rVV10", "program": "our DFT code", "energy_above_hull_meV_per_atom": 12, "magnetic_order": "none"}, "run_times": {"this_property": ["Our DFT code, r²SCAN+rVV10 single point with Bader charges (13 atoms, 500 k-points): 17 s on 16 vCPUs (Intel Xeon)."]}}